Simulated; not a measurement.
{"material": "Co(0001) on Pt₂Si(101) (ThH₂ structure)", "family": "metal films on silicides and a germanide", "design": {"metal": "Co(0001)", "substrate": "Pt2Si(101)"}, "interface": "Co(0001) on Pt₂Si(101) (ThH₂ structure)", "metal_structure": "hcp", "model": "A clean film on a clean face, at 0 K. It is strained to a common cell with at least six of its atoms to a layer, and never to a smaller one or a multiple of that, even where the two lattices match, so it usually meets the face at many different sites. The work of adhesion is the work to part them, or twice the metal's surface energy if that is less. The contact angle follows from it by the Young–Dupré equation.", "method": "r²SCAN+rVV10 with PAW at 450 eV, in the DFT code. The learned potential PET-MAD searched for the face's reconstruction and the film's placing, and DFT relaxed the lowest that it found, with the ceramic's lower half held and the film's outer layers rigid. There is no dipole correction. Each material's crystal and surface energy, and an insulator's band edges, were calculated once beforehand, and aren't among this design's timed runs.", "check_against_measurements": {"summary": "No measurement of wetting was found for these crystals, so the values are unchecked. On insulating oxides and halides, the same method's changes were 0.73 J/m² off, against 0.84 for predicting none.", "properties": {}}, "warnings": ["The pair was screened for reactions by a potential with no spin, which can miss this metal's."], "work_of_adhesion_J_per_m2": 3.21, "work_to_part_J_per_m2": 3.21, "work_to_part_before_sides_relax_J_per_m2": 3.59, "work_to_part_by_PET_MAD_J_per_m2": 3.11, "given_back_as_sides_relax_J_per_m2": {"film": 0.26, "ceramic": 0.11}, "contact_angle_degrees": 75, "metal_surface_energy_J_per_m2": 2.55, "ceramic_surface_energy_mean_of_both_faces_J_per_m2": 1.71, "first_layer_above_highest_ceramic_atom_angstrom": 2.09, "first_layer_to_nearest_ceramic_atom": {"Co–Pt": {"least_angstrom": 2.43, "mean_angstrom": 2.6, "film_atoms": 19, "film_atoms_near_the_least": 18, "near_means_within_angstrom": 0.35}, "Co–Si": {"least_angstrom": 2.46, "mean_angstrom": 2.94, "film_atoms": 19, "film_atoms_near_the_least": 6, "near_means_within_angstrom": 0.35}}, "in_the_top_angstrom_of_a_cell_of_the_bare_face": "1 Pt and 1 Si", "area_angstrom2": 98.0, "film_principal_strains": [0.0123, -0.031], "angle_as_laid_between_film_shortest_in_plane_bond_and_face_shortest_repeat_degrees": 18.2, "k_mesh": [3, 3, 1], "crystals": ["Pt₂Si is indexed in I4/mmm, with a = 3.935 Å, c = 5.933 Å, as DFT relaxed it. It started from the Crystallography Open Database's entry 1539010, which PET-MAD relaxed first."], "structure_relaxed_by_PET_MAD": {"cell_angstrom": [[-7.873, -6.887, 0.0], [2.424, -10.331, 0.0], [0.0, 0.0, 26.765]], "elements": ["Pt", "Pt", "Pt", "Pt", "Pt", "Pt", "Pt", "Si", "Si", "Si", "Si", "Si", "Si", "Si", "Pt", "Pt", "Pt", "Pt", "Pt", "Pt", "Pt", "Pt", "Pt", "Pt", "Pt", "Pt", "Pt", "Pt", "Si", "Si", "Si", "Si", "Si", "Si", "Si", "Pt", "Pt", "Pt", "Pt", "Pt", "Pt", "Pt", "Pt", "Pt", "Pt", "Pt", "Pt", "Pt", "Pt", "Si", "Si", "Si", "Si", "Si", "Si", "Si", "Pt", "Pt", "Pt", "Pt", "Pt", "Pt", "Pt", "Co", "Co", "Co", "Co", "Co", "Co", "Co", "Co", "Co", "Co", "Co", "Co", "Co", "Co", "Co", "Co", "Co", "Co", "Co", "Co", "Co", "Co", "Co", "Co", "Co", "Co", "Co", "Co", "Co", "Co", "Co", "Co", "Co", "Co", "Co", "Co", "Co", "Co", "Co", "Co", "Co", "Co", "Co", "Co", "Co", "Co", "Co", "Co", "Co", "Co", "Co", "Co", "Co", "Co", "Co", "Co", "Co", "Co", "Co", "Co", "Co", "Co", "Co", "Co", "Co", "Co", "Co", "Co", "Co", "Co", "Co", "Co", "Co", "Co", "Co", "Co"], "positions_angstrom": [[-4.211, -11.161, 5.5], [-2.308, -7.718, 5.5], [-6.375, -7.718, 5.5], [-0.405, -4.274, 5.5], [-4.472, -4.274, 5.5], [-0.144, -11.161, 5.5], [1.759, -7.718, 5.5], [-6.214, -12.301, 6.004], [-4.311, -8.858, 6.004], [-0.505, -1.97, 6.004], [-2.408, -5.414, 6.004], [-4.051, -15.745, 6.004], [-2.147, -12.301, 6.004], [-0.244, -8.858, 6.004], [-4.113, -13.462, 6.941], [-2.21, -10.019, 6.941], [-6.277, -10.019, 6.941], [-0.307, -6.575, 6.941], [-4.374, -6.575, 6.941], [-2.471, -3.131, 6.941], [1.857, -10.019, 6.941], [-6.147, -12.338, 8.523], [-4.243, -8.895, 8.523], [-0.437, -2.007, 8.523], [-2.34, -5.451, 8.523], [-3.983, -15.782, 8.523], [-2.08, -12.338, 8.523], [-0.176, -8.895, 8.523], [-4.067, -13.487, 9.353], [-2.164, -10.043, 9.353], [-6.231, -10.043, 9.353], [-0.26, -6.599, 9.353], [-4.328, -6.599, 9.353], [-2.424, -3.156, 9.353], [1.903, -10.043, 9.353], [-4.202, -11.184, 10.178], [-2.267, -7.772, 10.191], [-6.34, -7.718, 10.204], [-0.345, -4.324, 10.146], [-4.394, -4.315, 10.19], [-0.09, -11.18, 10.147], [1.828, -7.705, 10.17], [-3.963, -13.468, 11.745], [-2.22, -10.156, 11.764], [-6.317, -10.04, 11.741], [-0.227, -6.638, 11.723], [-4.281, -6.641, 11.775], [-2.282, -3.204, 11.722], [1.91, -9.901, 11.76], [-3.917, -11.393, 13.364], [-2.268, -7.784, 12.75], [-6.225, -7.752, 12.794], [-0.161, -4.199, 13.386], [-4.281, -4.409, 12.749], [-0.028, -11.176, 12.563], [-6.084, -14.716, 13.358], [-6.058, -12.378, 13.136], [-4.245, -9.012, 13.268], [-0.412, -1.838, 13.286], [-2.197, -5.47, 13.277], [-3.918, -15.767, 13.298], [-1.824, -12.494, 13.317], [-0.298, -8.946, 13.305], [-9.206, -25.17, 15.458], [-6.93, -24.473, 15.155], [-8.803, -22.841, 15.459], [-10.627, -21.225, 15.197], [-6.431, -22.146, 15.433], [-8.319, -20.468, 15.37], [-10.262, -18.796, 15.55], [-4.124, -21.404, 15.359], [-5.991, -19.841, 15.536], [-7.881, -18.125, 14.936], [-7.301, -26.83, 15.383], [-3.658, -19.032, 15.163], [-5.54, -17.432, 15.358], [-7.34, -15.802, 15.548], [-3.188, -16.718, 15.465], [-5.09, -15.047, 15.427], [-4.559, -23.786, 15.342], [-4.654, -12.692, 15.339], [-1.793, -20.666, 15.422], [-7.807, -25.515, 17.292], [-5.528, -24.767, 17.294], [-7.392, -23.2, 17.323], [-9.295, -21.501, 17.292], [-5.054, -22.432, 17.316], [-6.971, -20.83, 17.337], [-8.792, -19.176, 17.302], [-2.718, -21.725, 17.314], [-4.57, -20.097, 17.307], [-6.522, -18.428, 17.286], [-8.388, -16.845, 17.304], [-2.318, -19.33, 17.322], [-4.175, -17.76, 17.292], [-5.988, -16.119, 17.341], [-9.709, -23.884, 17.349], [-3.684, -15.367, 17.329], [-5.625, -13.744, 17.315], [-11.18, -19.923, 17.306], [-8.295, -27.829, 17.346], [-9.218, -25.209, 19.262], [-6.89, -24.484, 19.262], [-8.772, -22.853, 19.262], [-10.653, -21.221, 19.262], [-6.444, -22.128, 19.262], [-8.326, -20.496, 19.262], [-10.207, -18.865, 19.262], [-4.117, -21.403, 19.262], [-5.998, -19.772, 19.262], [-7.88, -18.14, 19.262], [-7.336, -26.84, 19.262], [-3.671, -19.046, 19.262], [-5.552, -17.415, 19.262], [-7.434, -15.784, 19.262], [-3.225, -16.69, 19.262], [-5.106, -15.059, 19.262], [-4.563, -23.759, 19.262], [-4.66, -12.703, 19.262], [-1.79, -20.678, 19.262], [-7.815, -25.511, 21.265], [-5.488, -24.786, 21.265], [-7.369, -23.155, 21.265], [-9.25, -21.524, 21.265], [-5.042, -22.43, 21.265], [-6.923, -20.799, 21.265], [-8.804, -19.167, 21.265], [-2.714, -21.705, 21.265], [-4.596, -20.074, 21.265], [-6.477, -18.442, 21.265], [-8.358, -16.811, 21.265], [-2.268, -19.349, 21.265], [-4.15, -17.717, 21.265], [-6.031, -16.086, 21.265], [-9.696, -23.88, 21.265], [-3.704, -15.361, 21.265], [-5.585, -13.73, 21.265], [-11.131, -19.892, 21.265], [-8.261, -27.867, 21.265]]}, "structure_relaxed_by_DFT": {"cell_angstrom": [[-7.873, -6.887, 0.0], [2.424, -10.331, 0.0], [0.0, 0.0, 26.765]], "elements": ["Pt", "Pt", "Pt", "Pt", "Pt", "Pt", "Pt", "Si", "Si", "Si", "Si", "Si", "Si", "Si", "Pt", "Pt", "Pt", "Pt", "Pt", "Pt", "Pt", "Pt", "Pt", "Pt", "Pt", "Pt", "Pt", "Pt", "Si", "Si", "Si", "Si", "Si", "Si", "Si", "Pt", "Pt", "Pt", "Pt", "Pt", "Pt", "Pt", "Pt", "Pt", "Pt", "Pt", "Pt", "Pt", "Pt", "Si", "Si", "Si", "Si", "Si", "Si", "Si", "Pt", "Pt", "Pt", "Pt", "Pt", "Pt", "Pt", "Co", "Co", "Co", "Co", "Co", "Co", "Co", "Co", "Co", "Co", "Co", "Co", "Co", "Co", "Co", "Co", "Co", "Co", "Co", "Co", "Co", "Co", "Co", "Co", "Co", "Co", "Co", "Co", "Co", "Co", "Co", "Co", "Co", "Co", "Co", "Co", "Co", "Co", "Co", "Co", "Co", "Co", "Co", "Co", "Co", "Co", "Co", "Co", "Co", "Co", "Co", "Co", "Co", "Co", "Co", "Co", "Co", "Co", "Co", "Co", "Co", "Co", "Co", "Co", "Co", "Co", "Co", "Co", "Co", "Co", "Co", "Co", "Co", "Co", "Co", "Co"], "positions_angstrom": [[-4.211, -11.161, 5.5], [-2.308, -7.718, 5.5], [-6.375, -7.718, 5.5], [-0.405, -4.274, 5.5], [-4.472, -4.274, 5.5], [-0.144, -11.161, 5.5], [1.759, -7.718, 5.5], [-6.214, -12.301, 6.004], [-4.311, -8.858, 6.004], [-0.505, -1.97, 6.004], [-2.408, -5.414, 6.004], [-4.051, -15.745, 6.004], [-2.147, -12.301, 6.004], [-0.244, -8.858, 6.004], [-4.113, -13.462, 6.941], [-2.21, -10.019, 6.941], [-6.277, -10.019, 6.941], [-0.307, -6.575, 6.941], [-4.374, -6.575, 6.941], [-2.471, -3.131, 6.941], [1.857, -10.019, 6.941], [-6.147, -12.338, 8.523], [-4.243, -8.895, 8.523], [-0.437, -2.007, 8.523], [-2.34, -5.451, 8.523], [-3.983, -15.782, 8.523], [-2.08, -12.338, 8.523], [-0.176, -8.895, 8.523], [-4.067, -13.487, 9.353], [-2.164, -10.043, 9.353], [-6.231, -10.043, 9.353], [-0.26, -6.599, 9.353], [-4.328, -6.599, 9.353], [-2.424, -3.156, 9.353], [1.903, -10.043, 9.353], [-4.17, -11.186, 10.174], [-2.258, -7.765, 10.199], [-6.324, -7.735, 10.181], [-0.341, -4.315, 10.167], [-4.411, -4.312, 10.201], [-0.091, -11.195, 10.156], [1.826, -7.731, 10.176], [-3.994, -13.454, 11.761], [-2.173, -10.135, 11.768], [-6.228, -10.04, 11.732], [-0.223, -6.622, 11.744], [-4.307, -6.65, 11.775], [-2.335, -3.223, 11.739], [1.94, -10.027, 11.738], [-3.947, -11.342, 13.272], [-2.223, -7.823, 12.746], [-6.252, -7.767, 12.791], [-0.272, -4.318, 12.777], [-4.342, -4.417, 12.776], [-0.015, -11.201, 12.594], [-6.016, -14.625, 12.721], [-6.079, -12.336, 13.243], [-4.22, -8.998, 13.284], [-0.403, -1.986, 13.303], [-2.264, -5.512, 13.298], [-3.994, -15.773, 13.315], [-1.887, -12.465, 13.311], [-0.157, -8.912, 13.299], [-9.33, -25.163, 15.543], [-6.988, -24.51, 15.238], [-8.922, -22.861, 15.502], [-10.753, -21.181, 15.279], [-6.552, -22.113, 15.474], [-8.433, -20.516, 15.332], [-10.348, -18.797, 15.619], [-4.292, -21.408, 15.428], [-6.121, -19.786, 15.65], [-7.964, -18.13, 15.055], [-7.493, -26.812, 15.16], [-3.788, -19.046, 15.197], [-5.627, -17.382, 15.279], [-7.528, -15.831, 15.677], [-3.29, -16.724, 15.534], [-5.223, -15.067, 15.467], [-4.664, -23.821, 15.365], [-4.781, -12.672, 15.462], [-1.94, -20.667, 15.488], [-7.95, -25.555, 17.358], [-5.679, -24.802, 17.432], [-7.536, -23.207, 17.38], [-9.434, -21.542, 17.37], [-5.201, -22.474, 17.39], [-7.099, -20.858, 17.464], [-8.931, -19.219, 17.383], [-2.89, -21.743, 17.418], [-4.737, -20.106, 17.444], [-6.68, -18.431, 17.399], [-8.577, -16.892, 17.394], [-2.461, -19.358, 17.4], [-4.333, -17.778, 17.344], [-6.163, -16.131, 17.468], [-9.865, -23.906, 17.506], [-3.856, -15.384, 17.398], [-5.768, -13.761, 17.392], [-11.308, -19.939, 17.428], [-8.463, -27.87, 17.462], [-9.321, -25.204, 19.472], [-6.994, -24.479, 19.472], [-8.875, -22.848, 19.472], [-10.756, -21.216, 19.472], [-6.548, -22.123, 19.472], [-8.429, -20.491, 19.472], [-10.31, -18.86, 19.472], [-4.22, -21.398, 19.472], [-6.102, -19.766, 19.472], [-7.983, -18.135, 19.472], [-7.44, -26.835, 19.472], [-3.774, -19.041, 19.472], [-5.656, -17.41, 19.472], [-7.537, -15.779, 19.472], [-3.328, -16.685, 19.472], [-5.21, -15.054, 19.472], [-4.666, -23.754, 19.472], [-4.764, -12.698, 19.472], [-1.893, -20.673, 19.472], [-7.918, -25.506, 21.475], [-5.591, -24.781, 21.475], [-7.472, -23.15, 21.475], [-9.353, -21.518, 21.475], [-5.145, -22.425, 21.475], [-7.026, -20.794, 21.475], [-8.907, -19.162, 21.475], [-2.818, -21.7, 21.475], [-4.699, -20.068, 21.475], [-6.58, -18.437, 21.475], [-8.461, -16.806, 21.475], [-2.372, -19.344, 21.475], [-4.253, -17.712, 21.475], [-6.134, -16.081, 21.475], [-9.799, -23.875, 21.475], [-3.807, -15.356, 21.475], [-5.688, -13.725, 21.475], [-11.234, -19.887, 21.475], [-8.364, -27.862, 21.475]]}, "run_times": ["search of a film's placings with PET-MAD (139 atoms): 132 s on 16 vCPUs (AMD EPYC).", "r²SCAN+rVV10 relaxation of a slab (139 atoms): 2,080 s on 60 vCPUs (AMD EPYC).", "r²SCAN+rVV10 relaxation of a slab, 4 runs (63 to 76 atoms): 50 to 2,036 s each on 16 vCPUs (AMD EPYC, Intel Xeon)."]}